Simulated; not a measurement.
{"formula": "NbIr", "space_group": "P4/mmm", "property": "electron–phonon coupling and superconductivity", "method": {"name": "Harmonic phonons and their coupling to the electrons by linear response in PBEsol, with spin–orbit coupling, and then the isotropic Eliashberg equations, with an assumed μ* of 0.13, the conventional value (arXiv:cond-mat/9604124), which we take at the phonons' root mean square energy", "program": "dft", "known_error": "In our tests on 11 heavy superconductors it gave 0.4 to 3.4 times the measured transition temperatures, and typically 0.8 times."}, "notes": ["The mesh of phonons stands for a supercell 14 Å wide. The electrons' smearing of 0.4 eV, with which the phonons were calculated, can hide a weak charge-density wave. For the sums over the Fermi surface, the phonons and their coupling were interpolated onto a much denser mesh.", "Our own script gets the gap at 0 K, which is Δ and not 2Δ, from the isotropic transition by Mitrović's fit, the coherence length from that gap, and the penetration depth from λ and the plasma energy, as means over directions for a crystal without defects.", "It's in PBEsol since the DFT code's linear response in r²SCAN doesn't take spin–orbit coupling."], "caution": "Some of these results are doubtful; see the notes after them.", "structure": {"cell": {"a": 2.861, "c": 3.869}, "sites": [["Nb", "1a", 0, 0, 0], ["Ir", "1d", 0.5, 0.5, 0.5]], "relaxed_in": "r²SCAN", "starting_structure": "a measured one from the Crystallography Open Database"}, "values": {"electron_phonon_coupling_lambda": 0.88, "lambda_by_the_element_that_moves": {"Nb": 0.44, "Ir": 0.44}, "three_lowest_branches_share_of_lambda_percent": 70, "most_strongly_coupled_share_of_the_zone_that_gives_half_of_lambda_percent": 28, "superconducting_temperature_K": 5.9, "superconducting_temperature_at_other_mu_star_K": {"0.10": 7.4, "0.16": 4.6}, "superconducting_temperature_anisotropic_K": 6.4, "superconducting_temperature_by_mcmillans_formula_K": 6.3, "superconducting_temperature_by_allen_and_dynes_formula_K": 6.6, "superconducting_gap_meV": 0.95, "gap_spread_percent": 62, "london_penetration_depth_nm": 35, "coherence_length_nm": 77, "sommerfeld_coefficient_with_phonon_enhancement_mJ_per_K2_per_mol_of_formula_units": 7.2, "states_of_both_spins_at_fermi_level_per_eV_per_atom": 0.81, "plasma_energy_eV": 7.7, "root_mean_square_fermi_speed_1e6_m_per_s": 0.65, "coupling_weighted_logarithmic_mean_phonon_energy_meV": 12, "coupling_weighted_root_mean_square_phonon_energy_meV": 15, "lambda_times_mean_square_phonon_energy_meV2": 200, "phonon_energy_below_which_half_of_lambda_lies_meV": 13, "highest_phonon_energy_meV": 34}, "measured": ["Measured on IrNb (phase not stated): superconducting temperature 7.9 K.", "Measured on IrNb (D8b, P42/mnm): superconducting temperature 7.9 K."], "ground_state": {"method": "r²SCAN", "program": "dft", "energy_above_hull_meV_per_atom": 0, "magnetic_order": "none"}, "notes_on_the_results": {"notes": ["A separate calculation in r²SCAN, without spin–orbit coupling, found an imaginary harmonic phonon, of 4.5i meV. So the crystal may distort, or its softest phonons may depend much on the method or the meshes, and these values may be well off.", "The values aren't for the structure given, but for the one to which it relaxes again in PBEsol without spin–orbit coupling, where its volume is 1.7% smaller.", "The anisotropic transition temperature is from equations that let the gap vary over the Fermi surface, and follow the density of states away from the Fermi level. At a quarter of that temperature, the middle 90% of the states at the Fermi level have gaps of 0.64 to 1.25 meV, a spread of 62% of their mean.", "With an eighth of the points on the mesh for the Fermi surface, λ comes out within 1%, and the transition within 0.1 K. The full mesh's density of states is within 3% of the converged one. There were 2 runs, in which the phonons' mesh, the k-points and the Fermi surface's mesh stood for supercells of the following widths. At 11, 33 and 89 Å, the softest phonons depended much on their interpolation, and λ was 0.86. The run at 14, 27 and 96 Å gave this result. Plainly interpolated, some phonons would be imaginary, and only their correction on a finer mesh of k-points makes them real, so λ is rougher than usual."]}, "run_times": {"this_property": ["PBEsol single point (2 atoms, 256 k-points): 4 s on 4 vCPUs (AMD EPYC).", "PBEsol relaxation, 2 runs (2 atoms): 12 s (2,800 k-points, 6 steps) and 15 s (6,760 k-points, 5 steps) on 4 vCPUs (AMD EPYC).", "PBEsol+SOC DFPT electron–phonon coupling with its ground state, Boltzmann resistivity and Eliashberg equations, 2 runs (2 atoms): 9.9 min (864 k-points, 32-point q-mesh, 16,384-point fine k- and q-mesh) and 13 min (512 k-points, 64-point q-mesh, 21,952-point fine k- and q-mesh) on 60 vCPUs.", "Together these used 22 vCPU-hours."]}}